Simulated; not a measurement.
{"formula": "KNiGa2(PO4)3·2H2O", "space_group": "C2/c", "property": "band gap and magnetic moments under pressure", "method": {"name": "r²SCAN+U (U = 2.4 eV on Ni), from cells of slightly less and more volume with the shape and atoms relaxed, at 0 K", "program": "dft", "known_error": "In our tests of r²SCAN on nine mostly stiff crystals without moments, the gap's dE/d ln V was on average 1.0 eV from the measured one and its dE/dP 7 meV per GPa, though a soft crystal's error per GPa can be many times that, and those tests say nothing of a magnet's slopes."}, "notes": ["The remaining notes are on the crystal's structure and ground state.", "In our tests on oxides of divalent Mn or Ni, the gap in r²SCAN with a U was mostly too narrow, by up to 1.8 eV.", "r²SCAN+U can choose the wrong magnetic order, or give one to a crystal that really has none."], "caution": "Some of these results are doubtful; see the notes after them.", "structure": {"cell": {"a": 13.237, "b": 10.138, "c": 8.839, "beta": 107.56}, "sites": [["K", "4e", 0, 0.1356, 0.25], ["Ni", "4e", 0, 0.7748, 0.25], ["Ga", "8f", 0.172, 0.4248, 0.5687], ["H", "8f", 0.1403, 0.2763, 0.0462], ["H", "8f", 0.1436, 0.128, 0.9975], ["P", "4e", 0, 0.5014, 0.25], ["P", "8f", 0.2095, 0.1265, 0.6806], ["O", "8f", 0.0576, 0.4086, 0.3852], ["O", "8f", 0.0737, 0.4007, 0.7004], ["O", "8f", 0.099, 0.1005, 0.6905], ["O", "8f", 0.0966, 0.2037, 0.9878], ["O", "8f", 0.2049, 0.4098, 0.1606], ["O", "8f", 0.2243, 0.0426, 0.5433], ["O", "8f", 0.2372, 0.2716, 0.6591]], "relaxed_in": "r²SCAN+U (U = 2.4 eV on Ni)", "starting_structure": "a measured one from the Crystallography Open Database"}, "values": {"gap_slope_with_pressure_meV_per_GPa": 33.6, "gap_slope_with_log_volume_eV": -2.56, "least_direct_gap_slope_with_log_volume_eV": null, "log_moment_slope_with_log_volume": -0.02, "hydrostatic_bulk_modulus_GPa": 76.3}, "ground_state": {"method": "r²SCAN+U", "program": "dft", "energy_above_hull_meV_per_atom": 0, "band_gap_eV": 4.67, "magnetic_order": "ferromagnetic", "kind_of_order_is_decided_in_this_method": false}, "notes_on_the_results": {"notes": ["With 2% less and more volume (steps of 0.02 in ln V), and the shape and atoms relaxed, in the same magnetic order, the pressure changes by +1.57 and −1.48 GPa, which is a bulk modulus of 76.3 GPa. Each 1% of volume changes a by 0.40%, b by 0.38% and c by 0.20%, and the angles too.", "The r²SCAN+U gap changes by +48 meV when squeezed and by −54 meV when stretched, so dE/d ln V is −2.56 eV and dE/dP is 33.6 meV per GPa.", "The least direct gap changes by +68 meV when squeezed and by −78 meV when stretched. Those make no single slope. The squeezed side alone gives a dE/d ln V of −3.42 eV and the stretched side −3.88, and neither counts as a result.", "The integral of the spin density's size, which is 0.08 μB per atom, changes by +0.05% when squeezed and by −0.04% when stretched, so d ln m/d ln V is −0.02. The net moment doesn't change.", "The remaining notes are on the crystal's structure and ground state.", "The magnetic order is undecided, since the lowest states are too close to rank with confidence.", "The gap depends on the order: in r²SCAN+U and on the same k-points, another state, with opposed spins and no net moment, has a gap that is 0.06 eV wider."]}, "run_times": {"this_property": ["r²SCAN+U relaxation in a fixed cell, 9 runs (50 atoms, 84 k-points, spin-polarised): from 73 s (2 steps) to 2.9 min (6 steps) on 16 vCPUs (AMD EPYC), summing to 19 min.", "r²SCAN+U single point with band energies, 3 runs (50 atoms, 84 k-points, bands at 52 k-points, spin-polarised): 69 to 97 s each on 16 vCPUs (AMD EPYC), summing to 4.0 min.", "Together these used 6.1 vCPU-hours."]}}